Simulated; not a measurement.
{"formula": "La2Ni4CuGa3", "space_group": "P-4m2", "property": "optical response and colour of a metal", "method": {"name": "r²SCAN", "program": "dft", "known_error": "In our tests on 21 metals, its reflectance near 633 nm missed the measured one by 4 percentage points in the median, but by 19 to 28 in copper, TiN and AuAl₂, and in an earlier test by 38 in VN."}, "notes": ["The spectrum is that of independent particles, without local fields or spin–orbit coupling. The free electrons' damping isn't calculated, but taken as 0.1 eV. The transitions between bands are smeared by 0.1 eV, and their lifetimes, which would smooth peaks and dips, are left out.", "A reflectance is a flat surface's at normal incidence, and the colour is that of its mirror reflection in daylight. They and ε are means over polarisations. The film is free-standing and has that mean ε, and the sunlight is AM1.5G. The sphere is far smaller than the wavelength, and a value for a range is a mean over photon energy.", "r²SCAN misplaces the f levels of La, so the transitions from or to them are unreliable.", "The lowest plasmon is taken as the first energy at which ε₁ rises through zero with an ε₂ under 2, or under 5 if that zero is sharp. The strongest peak of energy loss can lie far higher. Over 8 eV ε₁ often grazes zero, so the plasmon can be many eV wide, and another zero could have counted. Its energy hasn't been tested against measurement."], "structure": {"cell": {"a": 4.17, "c": 9.808}, "sites": [["La", "2g", 0, 0.5, 0.2501], ["Ni", "1a", 0, 0, 0], ["Ni", "1b", 0.5, 0.5, 0], ["Ni", "2g", 0, 0.5, 0.6308], ["Cu", "1c", 0.5, 0.5, 0.5], ["Ga", "1d", 0, 0, 0.5], ["Ga", "2g", 0, 0.5, 0.8807]], "relaxed_in": "r²SCAN", "starting_structure": "a calculated one from the Alexandria database"}, "values": {"unscreened_plasma_energy_of_free_electrons_eV": 4.25, "least_unscreened_plasma_energy_over_polarisations_eV": 3.04, "polarisation_of_plasmon_and_onset": "across c", "lowest_plasmon_eV": 13.4, "interband_onset_eV": null, "reflectance_percent": {"450 nm": 51, "550 nm": 61, "633 nm": 62, "650 nm": 63}, "permittivity_at_633_nm": {"ε1": -7.9, "ε2": 19}, "interband_ε2": {"0.5 eV": 82, "0.75 eV": 47, "1 eV": 32, "1.25 eV": 22, "1.5 eV": 22, "2 eV": 18, "3 eV": 10, "5 eV": 5.7}, "plasmonic_quality_−ε1/ε2_at_633_nm": 0.43, "colour_CIELAB": {"L*": 82, "a*": -2, "b*": 9, "C*": 9}, "sunlight_absorbed_by_an_opaque_piece_percent": 37, "daylight_through_a_10_nm_film_percent": 27, "width_of_hyperbolic_range_eV": 0.0, "absorption_of_a_small_sphere_in_water_um2_per_um3": {"400 to 700 nm": 20, "700 to 1350 nm": 5.5}, "mean_interband_ε2_from_800_to_2500_nm": 36}, "ground_state": {"method": "r²SCAN", "program": "dft", "energy_above_hull_meV_per_atom": 40, "magnetic_order": "none"}, "notes_on_the_results": {"notes": ["The free electrons' plasma energy is 4.25 eV (4.7 across c and 3.0 along c). The plasmon is given for light polarised across c, where the crystal conducts best. That polarisation's ε₁ first rises through zero at 5.76 eV, but with an ε₂ of 4.3 that is too damped to count as a plasmon. With such a loss a zero counts only if its width is under a fifth of its energy, and this one's width is 2.51 eV. The lowest zero that is sharp, or has little loss, is the plasmon at 13.40 eV.", "Up to 8 eV, the mean ε₂ of the transitions between bands has a local peak of 6.1 at 7.0 eV. For light polarised across c, the ε₂ of the transitions between bands is already over 1 at 0.3 eV, the lowest energy that is looked at, so no onset is given. A clear window, in which it stays under 1 just above the plasmon, is looked for only where the plasmon lies under 5 eV.", "At 633 nm, depending on the polarisation, it reflects 63% across c and 60% along c, a contrast of 3 points.", "The absorption of a small sphere of it in water has no strong, clear peak between 0.5 and 5 eV, but rises to 80 μm² per μm³ by 5 eV. The sphere's plasmon needs ε₁ near −3.5 and a small ε₂.", "From 5.77 eV to 6.23 eV, ε₁ is negative for one polarisation and positive for another, and that is the widest of several such stretches. But to count as hyperbolic it has to be larger in size than ε₂ in both, and no such range is 0.05 eV wide. Within that stretch it comes nearest at 6.04 eV, where ε is 0.53 + 4.8i across c and −0.47 + 4.7i along c."]}, "run_times": {"this_property": ["r²SCAN single point with independent-particle optics (10 atoms, 384 k-points, 192-point k-mesh for the optics, 176 bands, k·p interpolation between the k-points): 2.9 min on 4 vCPUs (AMD EPYC)."]}}